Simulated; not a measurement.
{"formula": "Ba2MnO3F", "space_group": "P4/nmm", "property": "lattice thermal conductivity", "of": {"temperature_K": 600}, "method": {"name": "the phonons' Boltzmann equation with three-phonon, four-phonon and isotope scattering but none by electrons or spins, and wave-like tunnelling between branches, on forces from r²SCAN+U", "program": "The DFT code, phono3py 4.13 and FourPhonon 1.3, with our own scripts for the force constants", "known_error": "In our tests near 300 K, some in PBEsol, crystals that were too anharmonic for this method or had imaginary modes came out at 0.3 to 4 times the measured value."}, "notes": ["The crystal is taken as perfectly ordered, and any mixing of its elements on one kind of site, as in a solid solution, would usually lower the conductivity, and greatly if their masses differ widely.", "The forces are those of the ferromagnetic state that was calculated, at 0 K. Heat that the spins carry is left out, and so is their scattering of phonons. That scattering would lower the lattice's part, above all where the spins are disordered. In r²SCAN+U the crystal has no gap, or one of under 0.1 eV. Heat that electrons carry, which is most of a good metal's, is left out, and so is their scattering of phonons. In our test, InAs, InSb and black phosphorus, whose calculated gaps are under 0.1 eV, came within 13% of their measured conductivities. Cu, TiC and θ-TaN came within 15% of the lattice's part in published calculations that have that scattering, but W was 4 times as high. Al was about 2 to 3.5 times as high as published even without it. TiN, HfN, TaC and NbC, which were checked for their high values, were 4 to 9 times as high as published lattice parts.", "An element's sites are numbered in the order in which the structure lists them.", "The supercells' electrons are smeared by 0.2 eV, which weakens any anomaly that comes from the Fermi surface.", "Wavevectors q are in the reciprocal axes of the conventional cell.", "The remaining notes are on the crystal's structure and ground state.", "r²SCAN+U can choose the wrong magnetic order, or give one to a crystal that really has none."], "caution": "Some of these results are doubtful; see the notes after them.", "values": {"conductivity_W_per_m_K": null}, "structure": {"origin_choice": 2, "cell": {"a": 3.929, "c": 14.29}, "sites": [["Ba", "2c", 0.25, 0.25, 0.1013], ["Ba", "2c", 0.25, 0.25, 0.3777], ["Mn", "2c", 0.25, 0.25, 0.77], ["O", "2c", 0.25, 0.25, 0.9109], ["O", "4f", 0.75, 0.25, 0.2507], ["F", "2c", 0.25, 0.25, 0.5705]], "relaxed_in": "r²SCAN+U (U = 1.7 eV on Mn)", "starting_structure": "a calculated one from the Open Quantum Materials Database"}, "ground_state": {"method": "r²SCAN+U", "program": "dft", "energy_above_hull_meV_per_atom": 22, "magnetic_order": "ferromagnetic", "kind_of_order_is_decided_in_this_method": false}, "notes_on_the_results": {"notes": ["The conductivity isn't settled, since at 600 K the calculated widths of its phonons are on average 8.5% of their frequencies, and we trust this perturbation theory only up to 8%. The fitted force constants give no imaginary phonon.", "The solution itself came to 1.78 W/(m K), as a mean over directions. That and the figures below may be far off, and count as no values. In our tests, crystals that were too anharmonic mostly came out at 0.4 to 0.9 times their measured conductivities, but CuI at 4 times. The force constants were fitted to the forces in 72 randomly displaced supercells, without the long-range forces of Born charges, which need a gap.", "By direction, the solution came to 2.12 W/(m K) in the plane of a and b, and 1.09 along c.", "The heat capacity is 2.55 MJ/(m³ K). In displacements as large as classical thermal motion's, the cubic forces are 27% of the harmonic ones. The strongest bonds set that figure, which says little of a loosely held atom. Over all the modes, most of which carry little heat, the phonons' widths are on average 8.5% of their frequencies. Four-phonon collisions make 10% of the scattering of those that carry the heat.", "Half of the heat is carried by phonons below 61 cm⁻¹, and nine tenths below 270, in a spectrum that reaches 501. Half is carried by free paths of over 5.2 nm, in modes that hold 1.6% of the heat capacity. Half is carried by phonons that are faster than 2.3 km/s, and half by those that live longer than 2.3 ps. These medians follow whichever modes still carry the heat, so more scattering can raise them.", "By frequency, in steps of 50 cm⁻¹ from zero, the shares of the heat are 41, 31, 8, 2, 6, 4, 3 and 3%, with 3% above 400. By branch, counted from the lowest at each wavevector, the first 6 carry 21, 20, 11, 6, 9 and 3%, and the other 36 together 30%.", "These are the 8 modes with the largest shares of the heat on this mesh of 507 wavevectors, each with its number of equivalent wavevectors, its frequency, speed and lifetime, and their joint share: branch 1 at q = (1/13, 0, 0), ×4, 16 cm⁻¹, 2.6 km/s, 33 ps, 4.1%; branch 2 at q = (1/13, 0, 1/3), ×8, 29 cm⁻¹, 3.0 km/s, 10 ps, 3.3%; branch 2 at q = (1/13, 0, 0), ×4, 23 cm⁻¹, 3.4 km/s, 13 ps, 2.8%; branch 5 at q = (1/13, 0, 1/3), ×8, 49 cm⁻¹, 3.5 km/s, 5.8 ps, 2.7%; branch 1 at q = (0, 0, 1/3), ×2, 18 cm⁻¹, 2.2 km/s, 44 ps, 2.5%; branch 2 at q = (0, 0, 1/3), ×2, 18 cm⁻¹, 2.2 km/s, 44 ps, 2.5%; branch 3 at q = (1/13, 0, 0), ×4, 32 cm⁻¹, 4.7 km/s, 5.6 ps, 2.3%; branch 3 at q = (0, 0, 1/3), ×2, 36 cm⁻¹, 4.4 km/s, 8.8 ps, 2.1%. The modes nearest Γ also stand for the longer waves that the mesh misses, so their shares, and those of the lowest frequencies, depend on the mesh.", "It would be 11% higher without four-phonon scattering, the same with one isotope of each element, and 1% lower by relaxation times, which treat every collision as resisting the flow. Tunnelling between modes gives 23% of it, or 0.40 W/(m K), which is left out of the shares of the heat above. Our own correction for the longest sound waves, which phono3py's mesh samples poorly, gives 10% of the conductivity. In grains of 100 nm, whose walls scatter every phonon, it is 1.58 W/(m K), or 89% as much. That includes 0.40 W/(m K) of tunnelling, which was calculated again with the walls' scattering added to the modes' widths. Of the heat in those grains, tunnelling aside, half is carried below 72 cm⁻¹ and nine tenths below 289, and the lowest three branches carry 47%. With tunnelling, the conductivity within such a grain is 1.94 W/(m K) along a, 1.94 along b and 0.87 along c. Tunnelling isn't calculated again for the mean values without four-phonon scattering and with one isotope of each element, but is held at 0.40 W/(m K).", "By the fitted force constants, the lowest optical mode at Γ is 44 cm⁻¹, moving the atoms mostly perpendicular to c, with 70% of its kinetic energy on Ba (44% on Ba2 and 25% on Ba1), 15% on Mn and 12% on O; and the lowest mode of the waves that double the cell, at Z, is 24 cm⁻¹, moving the atoms mostly perpendicular to c, with 71% of its kinetic energy on Ba (44% on Ba1 and 27% on Ba2), 15% on Mn and 13% on O. Under 40 cm⁻¹ the fit can be off by tens of cm⁻¹, and can hide a weak instability. A mode can be low because its atoms are heavy, so these shares needn't show which atom is held most loosely.", "At 600 K its phonons are strongly damped. Heat then also shifts their frequencies, which is left out, and can change the value by a third or more.", "A separate calculation of its harmonic spectrum, by frozen waves, found no imaginary mode at its own wavevectors.", "The remaining notes are on the crystal's structure and ground state.", "The magnetic order is undecided, since the lowest states are too close to rank with confidence.", "The Mn ions lie on a symmetry axis and, by a rough count from the net moment, may have their d level partly filled, and no run started from a Jahn–Teller distortion that alternates from ion to ion. So r²SCAN+U could have missed a gap that needs such a distortion, or an order of the orbitals or charges.", "The crystal comes out as a metal with its U, which suits insulators: a U favours moments, and an order of charges or orbitals that would open a gap can be missed."]}, "run_times": {"this_property": ["Drawing of randomly displaced supercells: 1 s on 4 vCPUs (Intel Xeon).", "r²SCAN+U single point, 76 runs (spin-polarised): from 35 s (42 atoms, 30 k-points) to 3.2 min (70 atoms, 48 k-points) on 16 vCPUs (AMD EPYC), summing to 1.8 h.", "phono3py and FourPhonon, phonon Boltzmann transport with three-phonon scattering and randomly sampled four-phonon processes, after a fit of force constants to given forces (14 atoms, 507 three-phonon q-points): 2.8 min on 16 vCPUs (AMD EPYC).", "Together these used 30 vCPU-hours."]}}